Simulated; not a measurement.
{"formula": "(NH4)3(HSO4)(SO4)", "space_group": "C2", "property": "refractive index and optical absorption", "method": {"name": "r²SCAN+rVV10 by independent particles, moved to HSE06's gap, without excitons, local fields, phonons or spin–orbit coupling", "program": "dft", "known_error": "In our tests on three crystals of molecules or rare-gas atoms the refractive index was 6 to 9% too high, partly because their relaxed cells are denser than the measured ones."}, "notes": ["The onsets rest on HSE06's gap, which is too narrow in such crystals, and leave out excitons, which lower a real edge and so take back much of that error, or reverse it. In our two tests, that gap lay 0.3 and 0.4 eV above the measured edge of absorption.", "The remaining notes are on the crystal's structure and ground state.", "In a crystal of molecules, the gap in r²SCAN+rVV10 was typically 35 to 45% narrower than by G₀W₀ in our tests."], "caution": "The crystal's structure or ground state is in some doubt; see the notes after the results.", "structure": {"cell": {"a": 15.013, "b": 5.769, "c": 10.251, "beta": 96.96}, "sites": [["N", "2a", 0, 0, 0], ["N", "2b", 0, 0.4684, 0.5], ["N", "4c", 0.1313, 0.9989, 0.3592], ["N", "4c", 0.1996, 0.5139, 0.8907], ["H", "4c", 0.0256, 0.8957, 0.9333], ["H", "4c", 0.0494, 0.37, 0.5523], ["H", "4c", 0.0296, 0.5672, 0.4348], ["H", "4c", 0.0503, 0.1049, 0.0452], ["H", "4c", 0.0655, 0.966, 0.373], ["H", "4c", 0.1435, 0.916, 0.2734], ["H", "4c", 0.138, 0.1758, 0.3507], ["H", "4c", 0.1795, 0.6841, 0.8825], ["H", "4c", 0.1703, 0.4343, 0.9652], ["H", "4c", 0.1802, 0.4293, 0.8034], ["H", "4c", 0.173, 0.9361, 0.4376], ["H", "4c", 0.2271, 0.4341, 0.3465], ["H", "4c", 0.2324, 0.0056, 0.0888], ["S", "4c", 0.0976, 0.5184, 0.1785], ["S", "4c", 0.1369, 1.0198, 0.6911], ["O", "4c", -0.0001, 0.5309, 0.8357], ["O", "4c", 0.0521, 0.9293, 0.6276], ["O", "4c", 0.139, 0.7319, 0.1333], ["O", "4c", 0.1314, 0.4901, 0.3242], ["O", "4c", 0.1507, 0.9903, 0.8332], ["O", "4c", 0.1308, 0.314, 0.1101], ["O", "4c", 0.153, 0.2598, 0.6513], ["O", "4c", 0.2084, 0.8667, 0.63]], "relaxed_in": "r²SCAN+rVV10", "starting_structure": "a calculated one from the Materials Cloud three-dimensional crystals database, as copied in the data set Massive Atomic Diversity"}, "values": {"refractive_index_at_long_wavelengths": 1.54, "electronic_permittivity": 2.36, "refractive_index_at_589_nm": 1.54, "refractive_index_at_589_nm_by_polarisation": {"at 22° from c": 1.54, "along b": 1.54, "at 29° from a": 1.55}, "birefringence_at_long_wavelengths": 0.016, "birefringence_at_589_nm": 0.016, "abbe_number": 86, "onset_of_direct_absorption_at_1_per_μm_eV": 8.5, "onset_above_band_gap_eV": 1.52, "onset_of_direct_absorption_at_10_per_μm_eV": 9.37, "direct_absorption_at_589_nm_per_μm": 0, "efficiency_of_an_ideal_solar_cell_0.5_μm_thick_by_direct_absorption_percent": 0.0}, "measured": ["Measured on (NH4)3H(SO4)2 (letovicite, C2/c): refractive index 1.526 (single crystal, at 589 nm, single listed index)."], "ground_state": {"method": "r²SCAN+rVV10", "program": "dft", "energy_above_hull_meV_per_atom": 13, "magnetic_order": "none"}, "notes_on_the_results": {"notes": ["Every transition is moved up by 1.31 eV, which makes the least direct gap 7.00 eV, as in HSE06. The band gap in HSE06 is 6.98 eV, and without phonons nothing is absorbed between the two.", "The transition across r²SCAN+rVV10's least direct gap, at Γ, is forbidden or nearly so: its Kane energy 2|p|²/m is under 0.01 eV. The first transition at that point whose mean Kane energy is 1 eV or more lies 1.65 eV higher.", "Direct absorption that is under 1 per μm, but can still matter in a thick piece, begins at the least direct gap of 7.00 eV.", "Some polarisation reaches 1 per μm at 8.38 eV, and at 8.61 eV all of them do, a spread of 0.23 eV. The first polarisation lies at 10° from a and the last nearly perpendicular to the ab plane, 85° apart.", "Up to 14 eV, the mean ε₂, smoothed by 0.1 eV, has a peak of 2.6 at 11.6 eV.", "The remaining notes are on the crystal's structure and ground state.", "The crystal's relaxation moved far from the starting structure.", "The crystal lies 13 meV per atom above another structure of this formula, in space group P-1."]}, "run_times": {"this_property": ["HSE06 single point with band energies (52 atoms, 15 k-points, bands at 6 k-points): 43 s on 16 vCPUs (AMD EPYC).", "r²SCAN+rVV10 single point with independent-particle optics (52 atoms, 50 k-points, 209 bands, k·p interpolation between the k-points): 48 s on 16 vCPUs (AMD EPYC).", "r²SCAN+rVV10 single point with independent-particle optics (52 atoms, 50 k-points, 1 k-point for the optics, 86 empty bands): 39 s on 16 vCPUs (AMD EPYC).", "Together these used 35 vCPU-minutes."]}}